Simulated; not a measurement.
{"material": "amorphous SiO₂/largely crystalline HfO₂ with an oxide layer of 50% Lu and 50% Tl", "family": "dipole layers between amorphous silica and largely crystalline hafnia", "design": {"dopant": "Tl", "codopant": "Lu", "share": 50}, "added_cations_1e14_per_cm2": {"Lu": 3.63, "Tl": 3.63}, "method": "Learned potentials made this structure. NEP89 quenched the two films, and PET-MAD relaxed them, and then, with every mass set to 25 u, melted the middle of the stack at 5000 K, held it at 3200 K for 4.5 ps, cooled it to 1400 K in 9 ps and then to 100 K, and relaxed it. r²SCAN at 500 eV (PAW, Γ point, dipole correction) then relaxed it for up to 12 steps, towards 0.12 eV/Å. Atoms tagged 0 stayed where the potentials put them, and those tagged 2 moved as one body. The undoped stacks' and crystalline oxides' values were calculated beforehand in the DFT code, with the same PAW files. A threshold shift is the vacuum step of a blank, which is the same stack with a layer of HfO₂, less this stack's.", "check_against_measurements": "This method missed its check: for six elements, differences between mean shifts were 0.32 V off, where 0.25 was allowed and predicting no change gives 0.44. That supports a large change's direction, and not its size. The other quantities are unchecked. No measured shift was compared for Lu. No measured shift was compared for Tl.", "limits": "There is no silicon channel, gate metal or fixed charge, and the layer was put at the interface by hand. The potentials have no explicit long-range electrostatics. PET-MAD's energies favour large dipoles more than r²SCAN's do, so it probably exaggerates differences between layers. The slab's free faces can set its gap. The melt's height is fixed by an assumed volume for each oxide, which the added thickness mostly repeats.", "note": "This is one small glass. Its step scatters from glass to glass by 0.6 to 1.2 V, depending on the layer, so only the mean of many is a prediction. A state's shares are as the DFT code divides it among the atoms, and another division would give other shares.", "zero_of_the_shifts": "The blank only adds HfO₂ to HfO₂, which should shift nothing, yet its vacuum step lies 0.26 ± 0.05 V from that of the stack with no layer, for an unknown cause. So the zero of these shifts is unsure by about that much, and those from the blank were mostly more negative than the measured ones.", "threshold_shift_of_all_cells_V": {"mean": -0.734, "standard_error": 0.084, "cells": 125, "mean_from_the_stack_with_no_layer": -0.454}, "r2SCAN": {"vacuum_step_hafnia_less_silica_eV": -0.415, "slab_gap_eV": 3.423, "highest_filled_state_shares": {"Si": 0.0, "O": 0.95, "Hf": 0.05, "Lu": 0.0, "Tl": 0.0}, "lowest_empty_state_shares": {"Si": 0.02, "O": 0.33, "Hf": 0.01, "Lu": 0.19, "Tl": 0.46}, "threshold_shift_V": -1.606, "largest_force_left_eV_per_angstrom": 0.258, "dopants": {"Lu": {"effective_coordination_number": 4.44, "oxygen_bond_angstrom": 2.118, "share_of_its_oxygens_on_Si": 0.59, "share_of_its_oxygens_on_Hf": 0.59}, "Tl": {"effective_coordination_number": 3.26, "oxygen_bond_angstrom": 2.57, "share_of_its_oxygens_on_Si": 0.38, "share_of_its_oxygens_on_Hf": 0.69}}, "Si_O_Si_bridges": 42, "oxygens_on_one_Si": 12, "O_O_bonds": 0}, "structure_from_the_learned_potentials": {"cell_angstrom": [10.5, 10.5, 29.0], "elements": "Si O O Si O O Si O O O O O O O O O O O Si Si O Si O O O O Si Si O O Si O O Si Si O Si O Si Si O O O O Si Si O O O O O O O Si Si O O O Si Si Si O O Si O O O Si O O O Si O Hf Hf O Hf O O O Hf O O Hf O O O O O O Hf Hf Hf O O O O Hf O Hf Hf O O Hf Hf O O Hf O Hf Hf O Hf O Hf O Hf O O O O O Hf O O Hf O O O Hf O O O O O O O O O O O Hf O Hf O O Lu O Tl O O O Tl Lu O Lu Tl O Tl Lu", "tags": "1101100101110010011011110110010001000101000001111001001000110110100010101112221221122122211212112222111212211222211211112211221211212112212211121111111111111111", "positions_angstrom": [[0.757, 0.421, 13.403], [3.673, 6.83, 9.741], [6.627, 9.704, 5.435], [5.633, 9.09, 13.2], [7.898, 6.455, 12.137], [6.718, 4.893, 7.628], [4.509, 2.993, 8.342], [5.884, 2.926, 9.211], [7.6, 8.615, 7.726], [4.967, 0.051, 13.116], [5.382, 5.77, 11.399], [6.569, 9.823, 9.888], [5.556, 5.339, 5.291], [1.045, 4.351, 5.952], [3.51, 10.205, 10.048], [8.348, 3.036, 8.292], [1.243, 9.675, 5.566], [7.51, 4.66, 10.264], [1.223, 6.186, 11.196], [0.204, 8.68, 6.342], [4.752, 8.082, 12.202], [4.75, 8.76, 16.123], [2.06, 0.45, 12.372], [0.841, 7.414, 10.181], [4.457, 6.346, 7.411], [7.222, 9.254, 12.897], [4.126, 6.844, 11.323], [7.862, 9.688, 6.511], [9.864, 2.401, 6.255], [1.41, 4.766, 10.398], [4.021, 10.445, 8.451], [7.293, 3.114, 5.843], [2.915, 6.08, 5.318], [0.996, 3.232, 9.92], [3.371, 5.82, 8.474], [4.822, 3.277, 6.762], [7.117, 3.914, 8.872], [9.071, 8.806, 9.93], [1.555, 5.878, 6.208], [6.932, 6.062, 10.925], [3.652, 4.265, 8.891], [3.831, 10.454, 5.331], [1.917, 5.953, 7.789], [3.85, 1.557, 8.541], [6.113, 4.17, 6.29], [2.161, 0.432, 10.69], [6.95, 7.203, 9.803], [0.068, 6.105, 12.314], [10.166, 1.663, 13.478], [1.891, 1.73, 6.184], [5.171, 9.845, 7.47], [2.028, 2.031, 10.39], [8.015, 0.734, 7.0], [0.844, 2.901, 6.688], [9.137, 6.038, 13.135], [9.223, 9.119, 5.833], [2.683, 10.059, 7.616], [0.941, 3.118, 8.302], [0.154, 8.767, 9.561], [7.531, 8.666, 9.354], [2.395, 0.167, 6.129], [2.673, 6.442, 11.989], [5.369, 8.804, 17.684], [8.362, 2.306, 6.821], [0.865, 10.077, 10.229], [4.749, 7.971, 5.412], [0.517, 7.113, 5.95], [4.431, 6.442, 5.797], [8.897, 4.489, 13.48], [0.293, 8.938, 7.949], [10.1, 2.949, 10.637], [5.069, 9.499, 5.87], [9.836, 3.478, 16.33], [6.644, 1.983, 19.57], [9.14, 0.068, 18.317], [3.738, 9.005, 21.889], [4.856, 7.256, 22.178], [6.221, 0.253, 23.651], [2.359, 7.144, 19.817], [3.737, 5.51, 21.89], [4.854, 0.255, 22.176], [10.363, 3.668, 19.808], [5.123, 3.761, 20.09], [7.519, 8.999, 23.279], [3.738, 2.007, 21.888], [8.237, 1.995, 18.12], [8.989, 5.502, 21.89], [6.265, 1.999, 21.692], [8.663, 0.249, 23.701], [10.355, 7.194, 20.102], [9.12, 7.264, 18.523], [2.271, 9.003, 23.283], [1.276, 5.453, 19.577], [3.414, 3.757, 23.702], [2.645, 5.376, 17.968], [2.407, 3.732, 19.919], [8.663, 3.748, 23.7], [4.853, 3.758, 22.176], [8.668, 7.251, 23.707], [7.516, 1.998, 23.277], [10.371, 1.643, 15.881], [5.708, 8.557, 14.791], [5.188, 0.186, 19.944], [2.268, 2.005, 23.278], [3.78, 7.124, 18.297], [0.972, 3.756, 23.652], [8.99, 8.999, 21.889], [1.357, 8.999, 19.587], [5.362, 2.189, 18.021], [10.107, 7.251, 22.181], [10.103, 3.75, 22.177], [1.019, 8.994, 21.699], [7.518, 5.5, 23.279], [7.631, 7.26, 19.908], [6.486, 8.979, 19.509], [3.42, 7.258, 23.709], [1.319, 1.931, 19.53], [10.442, 5.655, 18.018], [3.831, 7.442, 16.219], [7.662, 0.168, 19.749], [6.267, 8.997, 21.695], [6.226, 7.251, 23.652], [3.889, 3.743, 18.493], [2.73, 2.153, 17.976], [6.222, 3.754, 23.65], [2.268, 5.506, 23.282], [2.386, 0.293, 19.849], [1.015, 1.999, 21.694], [7.617, 3.802, 19.749], [9.076, 3.918, 18.229], [6.266, 5.501, 21.694], [7.933, 5.595, 17.987], [1.016, 5.499, 21.696], [7.954, 8.885, 17.972], [10.441, 9.567, 13.386], [3.414, 0.257, 23.701], [8.988, 1.998, 21.886], [5.151, 5.422, 18.065], [0.977, 7.25, 23.657], [0.972, 0.255, 23.651], [10.342, 0.256, 20.021], [6.499, 5.517, 19.563], [5.094, 7.31, 19.943], [10.104, 0.25, 22.177], [2.805, 8.942, 18.184], [4.319, 2.885, 14.938], [3.868, 0.329, 18.235], [9.151, 7.039, 14.392], [0.897, 5.478, 15.711], [0.315, 1.313, 17.763], [1.502, 0.822, 14.842], [4.142, 10.274, 16.007], [4.374, 5.288, 14.527], [8.984, 2.877, 12.272], [9.071, 0.173, 15.977], [8.716, 9.074, 14.399], [6.535, 2.662, 15.771], [10.451, 8.872, 18.122], [7.058, 0.752, 11.403], [3.654, 1.063, 14.403]]}, "structure_after_r2SCAN": {"cell_angstrom": [10.5, 10.5, 29.0], "elements": "Si O O Si O O Si O O O O O O O O O O O Si Si O Si O O O O Si Si O O Si O O Si Si O Si O Si Si O O O O Si Si O O O O O O O Si Si O O O Si Si Si O O Si O O O Si O O O Si O Hf Hf O Hf O O O Hf O O Hf O O O O O O Hf Hf Hf O O O O Hf O Hf Hf O O Hf Hf O O Hf O Hf Hf O Hf O Hf O Hf O O O O O Hf O O Hf O O O Hf O O O O O O O O O O O Hf O Hf O O Lu O Tl O O O Tl Lu O Lu Tl O Tl Lu", "tags": "1101100101110010011011110110010001000101000001111001001000110110100010101112221221122122211212112222111212211222211211112211221211212112212211121111111111111111", "positions_angstrom": [[0.65, -0.24, 13.078], [3.607, 6.816, 9.728], [6.627, 9.704, 5.435], [5.424, 8.907, 13.092], [7.871, 6.376, 12.197], [6.718, 4.893, 7.628], [4.509, 2.993, 8.342], [5.885, 2.921, 9.204], [7.6, 8.615, 7.726], [4.807, -0.11, 13.328], [5.327, 5.794, 11.426], [6.476, 9.866, 9.768], [5.556, 5.339, 5.291], [1.045, 4.351, 5.952], [3.539, 10.165, 10.028], [8.348, 3.036, 8.292], [1.243, 9.675, 5.566], [7.466, 4.696, 10.243], [1.118, 6.05, 11.157], [0.204, 8.68, 6.342], [4.439, 8.121, 12.048], [4.538, 7.778, 15.654], [2.041, 0.139, 12.282], [0.702, 7.299, 10.166], [4.457, 6.346, 7.411], [6.945, 9.104, 12.581], [3.988, 6.759, 11.31], [7.862, 9.688, 6.511], [9.864, 2.401, 6.255], [1.364, 4.65, 10.355], [4.021, 10.445, 8.451], [7.293, 3.114, 5.843], [2.915, 6.08, 5.318], [0.969, 3.125, 9.913], [3.371, 5.82, 8.474], [4.822, 3.277, 6.762], [7.117, 3.914, 8.872], [9.016, 8.821, 9.918], [1.555, 5.878, 6.208], [6.874, 6.066, 10.943], [3.652, 4.265, 8.891], [3.831, 10.454, 5.331], [1.917, 5.953, 7.789], [3.85, 1.557, 8.541], [6.113, 4.17, 6.29], [2.154, 0.324, 10.638], [6.913, 7.246, 9.867], [-0.042, 5.797, 12.236], [9.991, 0.956, 13.148], [1.891, 1.73, 6.184], [5.171, 9.845, 7.47], [2.007, 1.932, 10.404], [8.015, 0.734, 7.0], [0.844, 2.901, 6.688], [9.066, 5.595, 13.064], [9.223, 9.119, 5.833], [2.683, 10.059, 7.616], [0.941, 3.118, 8.302], [0.09, 8.694, 9.55], [7.472, 8.695, 9.35], [2.395, 0.167, 6.129], [2.551, 6.302, 11.944], [5.084, 7.786, 17.215], [8.362, 2.306, 6.821], [0.849, 9.995, 10.171], [4.749, 7.971, 5.412], [0.517, 7.113, 5.95], [4.431, 6.442, 5.797], [8.701, 4.06, 13.202], [0.293, 8.938, 7.949], [10.061, 2.774, 10.567], [5.069, 9.499, 5.87], [9.269, 2.476, 15.712], [6.314, 0.818, 18.993], [8.836, -1.092, 17.782], [3.451, 7.785, 21.282], [4.568, 6.037, 21.571], [5.934, -0.966, 23.043], [2.101, 5.935, 19.257], [3.45, 4.29, 21.283], [4.566, -0.964, 21.568], [10.096, 2.49, 19.304], [4.838, 2.534, 19.371], [7.232, 7.779, 22.672], [3.451, 0.788, 21.281], [7.855, 0.844, 17.502], [8.702, 4.283, 21.283], [5.978, 0.78, 21.085], [8.376, -0.97, 23.094], [10.074, 6.029, 19.466], [8.84, 6.082, 17.873], [1.983, 7.784, 22.676], [1.029, 4.24, 18.982], [3.127, 2.537, 23.095], [2.374, 4.268, 17.318], [2.148, 2.517, 19.133], [8.376, 2.528, 23.093], [4.566, 2.538, 21.569], [8.381, 6.031, 23.1], [7.228, 0.779, 22.669], [9.95, 0.706, 15.442], [5.657, 7.978, 14.455], [4.923, -1.013, 19.439], [1.981, 0.786, 22.671], [3.506, 5.95, 17.737], [0.685, 2.536, 23.045], [8.703, 7.779, 21.282], [1.033, 7.77, 18.992], [5.087, 0.832, 17.398], [9.82, 6.031, 21.574], [9.816, 2.531, 21.57], [0.732, 7.774, 21.092], [7.231, 4.28, 22.672], [7.37, 6.052, 19.288], [6.25, 7.799, 18.972], [3.132, 6.038, 23.102], [1.07, 0.762, 18.963], [10.177, 4.424, 17.456], [3.831, 6.333, 15.598], [7.386, -0.986, 19.191], [5.979, 7.777, 21.088], [5.939, 6.031, 23.045], [3.633, 2.508, 17.587], [2.435, 0.827, 17.275], [5.935, 2.534, 23.043], [1.98, 4.286, 22.675], [2.066, -0.933, 19.292], [0.728, 0.78, 21.087], [7.354, 2.62, 19.196], [8.8, 2.752, 17.726], [5.979, 4.281, 21.087], [7.641, 4.393, 17.392], [0.729, 4.28, 21.089], [7.666, 7.731, 17.417], [10.388, 8.892, 12.887], [3.127, -0.963, 23.093], [8.7, 0.778, 21.279], [4.916, 4.29, 17.402], [0.689, 6.03, 23.05], [0.685, -0.964, 23.044], [10.054, -0.975, 19.426], [6.208, 4.314, 18.962], [4.822, 6.097, 19.342], [9.817, -0.97, 21.57], [2.475, 7.694, 17.572], [3.831, 2.394, 15.468], [3.577, -0.933, 17.799], [9.093, 6.428, 14.428], [0.886, 4.434, 15.214], [-0.12, 0.421, 17.315], [1.202, 0.01, 14.618], [3.692, 9.162, 15.586], [5.372, 4.426, 14.819], [8.899, 2.404, 12.12], [8.721, -0.824, 15.474], [8.546, 8.366, 13.807], [6.481, 1.279, 15.366], [10.156, 7.732, 17.5], [6.575, 0.721, 11.433], [3.291, 0.541, 14.724]]}, "run_times": ["melt and quench of 2 cells with the learned potential PET-MAD, 64 runs (160 atoms): 1,968 to 5,215 s each on 4 vCPUs (AMD EPYC, Intel Xeon).", "r²SCAN relaxation, 125 runs (160 atoms): 128 to 1,288 s each on 16 vCPUs (AMD EPYC, Intel Xeon).", "HSE06 single point, 4 runs (160 atoms): 514 to 918 s each on 16 vCPUs (AMD EPYC, Intel Xeon)."]}